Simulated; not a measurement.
{"formula": "CsK2Ho(PO4)2", "space_group": "P-3m1", "property": "Seebeck coefficient against doping and temperature", "of": {"carriers": "holes"}, "method": {"name": "Boltzmann equation at a constant relaxation time, on r²SCAN's bands with spin–orbit coupling", "program": "VASP 6.6.1 and BoltzTraP2 26.3.1", "known_error": "In our only tests with gaps over 1 eV in r²SCAN, on three oxides and TiCoSb, whose gaps reach 2.2 eV, it fell short of all 14 measured coefficients, typically by a third."}, "notes": ["The bands are VASP's, with its own PAW files, since our DFT code can't give spin–orbit coupling with the PAW files that we made to hold 4f in the core. So their gap without the coupling can differ from the ground state's.", "BoltzTraP2 interpolated the bands from 54 k-points that symmetry leaves distinct, and misses further points near the edges by about 1 meV.", "Each mass is that of one parabolic band with as many holes and the same conductivity or Seebeck coefficient.", "The values without an axis are for grains of all orientations side by side.", "While one sign of carrier conducts, the coefficient depends on how the relaxation time changes with energy, and not on its length. The second set of values has scattering in proportion to the density of states, which in doped crystals missed measurements by more, nearly always falling short, and sometimes had the wrong sign.", "Doping only moves the Fermi level in the static crystal's bands, which is crude at 10²¹ per cm³. Phonon drag and polarons are left out, and whether the crystal can be so doped or so heated isn't calculated.", "The remaining notes are on the crystal's structure and ground state.", "Ho is calculated as trivalent, with its 4f electrons held in the core, so their moment and levels are left out. Its PAW file is pslibrary's, regenerated with an added f projector that was set by agreement with VASP.", "The gap in r²SCAN is usually too narrow, but the 4f levels that are left out, above all Pr's and Tb's, can really lie inside a wide gap, and make the real one narrower still."], "caution": "Some of these results are doubtful; see the notes after them.", "structure": {"cell": {"a": 5.651, "c": 7.955}, "sites": [["Cs", "1a", 0, 0, 0], ["K", "2d", "1/3", "2/3", 0.254], ["Ho", "1b", 0, 0, 0.5], ["P", "2d", "1/3", "2/3", 0.7313], ["O", "2d", "1/3", "2/3", 0.9214], ["O", "6i", 0.1849, 0.8151, 0.6624]], "relaxed_in": "r²SCAN", "starting_structure": "a measured one from the Crystallography Open Database"}, "values": {"net_doping_per_cm3": [1e+18, 1e+19, 1e+20, 1e+21], "seebeck_coefficient_microvolt_per_K": {"300 K": [793, 595, 397, 202], "600 K": [843, 645, 446, 247], "900 K": [867, 669, 470, 271]}, "seebeck_coefficient_with_scattering_by_density_of_states_microvolt_per_K": {"300 K": [724, 527, 332, 165], "600 K": [831, 633, 435, 242], "900 K": [869, 671, 472, 275]}, "seebeck_coefficient_by_axis_microvolt_per_K": {"a": {"300 K": [795, 597, 399, 205], "600 K": [848, 650, 452, 253], "900 K": [872, 673, 475, 275]}, "c": {"300 K": [791, 593, 395, 199], "600 K": [838, 639, 441, 241], "900 K": [862, 664, 465, 266]}}, "conductivity_over_relaxation_time_1e18_per_ohm_m_s": {"300 K": [0.0047, 0.047, 0.47, 4.5], "600 K": [0.0036, 0.036, 0.36, 3.4], "900 K": [0.0029, 0.029, 0.29, 2.8]}, "conductivity_over_relaxation_time_by_axis_1e18_per_ohm_m_s": {"a": {"300 K": [0.0037, 0.037, 0.37, 3.5], "600 K": [0.0029, 0.029, 0.29, 2.8], "900 K": [0.0024, 0.024, 0.24, 2.3]}, "c": {"300 K": [0.0068, 0.068, 0.68, 6.5], "600 K": [0.005, 0.05, 0.49, 4.7], "900 K": [0.0039, 0.039, 0.39, 3.8]}}, "fermi_level_below_the_valence_band_top_eV": {"300 K": [-0.17, -0.11, -0.05, 0.02], "600 K": [-0.4, -0.28, -0.16, -0.04], "900 K": [-0.65, -0.47, -0.29, -0.1]}, "conductivity_mass_in_electron_masses": {"300 K": [6.0, 6.0, 6.0, 6.3], "600 K": [7.9, 7.9, 7.9, 8.2], "900 K": [9.7, 9.7, 9.8, 10]}, "seebeck_mass_in_electron_masses": {"300 K": [10, 10, 10, 9.8], "600 K": [7.5, 7.5, 7.5, 7.2], "900 K": [6.0, 6.0, 6.0, 5.8]}, "highest_power_factor_over_relaxation_time_1e10_W_per_m_K2_s": {"300 K": 18, "600 K": 21, "900 K": 21}, "doping_at_that_power_factor_per_cm3": {"300 K": 1e+21, "600 K": 1e+21, "900 K": 1e+21}, "seebeck_coefficient_at_that_power_factor_microvolt_per_K": {"300 K": 202, "600 K": 247, "900 K": 271}, "gap_of_these_bands_eV": 5.8}, "ground_state": {"method": "r²SCAN", "program": "our DFT code", "energy_above_hull_meV_per_atom": 0, "magnetic_order_without_4f_moments": "none"}, "notes_on_the_results": {"notes": ["The holes are so heavy that they may hop rather than move in bands, which the calculation assumes.", "The bands have a gap of 5.80 eV, against a gap of 5.81 eV without spin–orbit coupling. The 4f electrons of Ho are held in the core. That leaves out their moments, which would scatter the carriers, and their levels, which may lie in the gap and trap them.", "Within 0.3 eV of their top, the valence bands have maxima at A (one valley), at A (one valley, 0.02 eV lower), at K (2 valleys, 0.04 eV lower), at Γ (one valley, 0.26 eV lower) and further off at other points. Valleys with a barrier of under 15 meV between them count as one.", "The highest power factor is sought among the dopings of 10¹⁷ to 10²¹ per cm³ that give the coefficient the carriers' own sign, and leave the Fermi level within 0.5 eV of the gap. At 300, 600 and 900 K it is still rising at one of those limits."]}, "run_times": {"this_property": ["VASP, r²SCAN single point, 2 runs (14 atoms): 71 s (36 k-points, light settings) and 3.0 min (108 k-points) on 4 vCPUs (AMD EPYC).", "VASP, r²SCAN single point with band energies (14 atoms, 48 k-points, bands at 44 k-points): 6.1 min on 4 vCPUs (AMD EPYC).", "VASP, r²SCAN+SOC single point with band energies, 3 runs (14 atoms, 48 k-points): from 5.9 min (bands at 3 k-points) to 12 min (bands at 56 k-points) on 16 vCPUs, summing to 29 min.", "BoltzTraP2, band interpolation and Boltzmann transport (14 atoms, 10 bands, 54 irreducible k-points): 7 s on 4 vCPUs (AMD EPYC).", "BoltzTraP2, band interpolation and search for valleys (14 atoms, 10 bands, 54 irreducible k-points): 4 s on 4 vCPUs (AMD EPYC).", "Together these used 8.4 vCPU-hours."]}}